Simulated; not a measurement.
{"formula": "Ca2In3Ga2", "space_group": "C2/m", "property": "Bader charges", "method": {"name": "r²SCAN, with Bader's analysis of the density", "program": "our DFT code", "known_error": "In our tests on over 100 crystals, our DFT code's and VASP's mean charges of an element differed by 0.01 e in the median, and by about 0.3 e at most, in perchlorates, where our DFT code's match a calculation with all the electrons."}, "notes": ["A Bader charge is not an oxidation state: in a salt it's usually smaller, and in an alloy it also counts how the atoms share the space.", "Our own script averages the atoms' charges, and gives any maximum of the density on a bond between two like atoms of a non-metal or metalloid to those atoms.", "Electrons between the atoms, as in an electride, count as an atom's unless the density has a maximum there."], "structure": {"cell": {"a": 11.082, "b": 4.472, "c": 6.955, "beta": 97.16}, "sites": [["Ca", "4i", 0.375, 0, 0.6658], ["In", "2a", 0, 0, 0], ["In", "4i", 0.31, 0, 0.1553], ["Ga", "4i", 0.0853, 0, 0.6386]], "relaxed_in": "r²SCAN", "starting_structure": "a calculated one from the Alexandria database"}, "values": {"mean_charges_e": {"Ca": 1.35, "In": -0.38, "Ga": -0.78}, "mean_basin_volumes_Å3": {"Ca": 15.1, "In": 29.6, "Ga": 26.1}}, "ground_state": {"method": "r²SCAN", "program": "our DFT code", "energy_above_hull_meV_per_atom": 84, "magnetic_order": "none"}, "run_times": {"this_property": ["Our DFT code, r²SCAN single point with Bader charges (7 atoms, 576 k-points): 12 s on 16 vCPUs (AMD EPYC)."]}}